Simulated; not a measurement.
{"formula": "YHf3Rh4", "space_group": "R-3m", "property": "Bader charges", "method": {"name": "r²SCAN, with Bader's analysis of the density", "program": "our DFT code", "known_error": "In our tests on over 100 crystals, our DFT code's and VASP's mean charges of an element differed by 0.01 e in the median, and by about 0.3 e at most, in perchlorates, where our DFT code's match a calculation with all the electrons."}, "notes": ["Sites are numbered by element in the order of the structure's list, and are given only where an element's atoms differ by 0.05 e or more.", "A Bader charge is not an oxidation state: in a salt it's usually smaller, and in an alloy it also counts how the atoms share the space.", "Our own script averages the atoms' charges, and gives any maximum of the density on a bond between two like atoms of a non-metal or metalloid to those atoms.", "Electrons between the atoms, as in an electride, count as an atom's unless the density has a maximum there.", "The values leave out spin–orbit coupling."], "structure": {"cell": {"a": 4.523, "c": 25.137}, "sites": [["Y", "3a", 0, 0, 0], ["Hf", "3b", 0, 0, 0.5], ["Hf", "6c", 0, 0, 0.2461], ["Rh", "6c", 0, 0, 0.1321], ["Rh", "6c", 0, 0, 0.3963]], "relaxed_in": "r²SCAN", "starting_structure": "a calculated one from the Alexandria database"}, "values": {"mean_charges_e": {"Y": 1.67, "Hf": 1.6, "Rh": -1.61}, "charges_of_unlike_sites_e": {"Hf1": 1.68, "Hf2": 1.56, "Rh1": -1.41, "Rh2": -1.82}, "mean_basin_volumes_Å3": {"Y": 15.5, "Hf": 13.7, "Rh": 23.0}}, "ground_state": {"method": "r²SCAN", "program": "our DFT code", "energy_above_hull_meV_per_atom": 27, "magnetic_order": "none"}, "run_times": {"this_property": ["Our DFT code, r²SCAN single point with Bader charges (8 atoms, 722 k-points): 38 s on 4 vCPUs (AMD EPYC)."]}}